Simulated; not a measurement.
{"formula": "Sc2TaNbGe2", "space_group": "P-4m2", "property": "magnetic moments under pressure", "method": {"name": "r²SCAN, from cells of slightly less and more volume with the shape and atoms relaxed, at 0 K", "program": "dft", "known_error": "In our tests of r²SCAN on three strongly magnetic metals, the net moment's fall with pressure was within 12% of the measured one in two of them, but three times too small in YFe₂, and in 29 crystals whose d ln m/d ln V was 1 or more, another meta-GGA found no magnetic order in half, and typically differed by a factor of two in the rest."}, "notes": ["The values leave out spin–orbit coupling.", "The remaining notes are on the crystal's structure and ground state.", "r²SCAN can give a metal moments that are too large, or that the real one lacks, and can choose the wrong order."], "values": {"log_moment_slope_with_log_volume": 0.79, "hydrostatic_bulk_modulus_GPa": 124}, "structure": {"cell": {"a": 3.912, "c": 7.44}, "sites": [["Sc", "2g", 0, 0.5, 0.3524], ["Ta", "1a", 0, 0, 0], ["Nb", "1b", 0.5, 0.5, 0], ["Ge", "2g", 0, 0.5, 0.7369]], "relaxed_in": "r²SCAN", "starting_structure": "a calculated one from the Open Quantum Materials Database"}, "ground_state": {"method": "r²SCAN", "program": "dft", "energy_above_hull_meV_per_atom": 0, "magnetic_order": "ferromagnetic"}, "notes_on_the_results": {"notes": ["With 2% less and more volume (steps of 0.02 in ln V), and the shape and atoms relaxed, in the same magnetic order, the pressure changes by +2.58 and −2.37 GPa, which is a bulk modulus of 124 GPa. Each 1% of volume changes a by 0.34% and c by 0.33%.", "The integral of the spin density's size, which is 0.23 μB per atom, changes by −1.62% when squeezed and by +1.53% when stretched, so d ln m/d ln V is 0.79. The net moment changes by −0.019 and +0.018 μB per formula unit."]}, "run_times": {"this_property": ["r²SCAN relaxation in a fixed cell, 5 runs (6 atoms, 810 k-points, spin-polarised): from 11 s (1 step) to 28 s (3 steps) on 16 vCPUs (AMD EPYC), summing to 95 s."]}}